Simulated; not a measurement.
{"formula": "C26H26O8", "space_group": "P-1", "property": "orbital make-up of the electronic states", "method": {"name": "r²SCAN+rVV10, with Löwdin's projections of the states", "program": "our DFT code", "known_error": "In our tests on 61 crystals, our DFT code and VASP agreed within 0.05 eV on a centre and 1 point on a share nine times in ten, but another choice of orbitals often changes a share by 10 to 60% of itself, and typically moves a centre by 0.1 eV, or by 0.3 for an early metal's d and 0.7 for a metal's p."}, "notes": ["Our DFT code projects the states on free atoms' orbitals, made orthogonal by Löwdin's method, and our own script averages over energy, so counts and shares are approximate.", "A shell's centre is the mean energy of the middle 80% of its filled states, over all its element's atoms, and its marks are the means around their 10% and 90% points. Its count includes its share of the bonds, so a formally empty shell has one too.", "What a shell has below the lowest energy that is counted, as in the 2s bands of N, O and F, is left out, so its count can be short.", "Energies are from the valence-band top, and states are counted down to −12 eV. A shell may have gaps between its marks, so its centre is a mean and needn't be a level. Weight in a distant band can pull a mark far out, and the centre too.", "The shares of the highest filled and the lowest empty state are means over any states that are degenerate with them. Those within 0.3 eV can differ, since a flatter band nearby can outweigh that state.", "The rest of the states lies in shells that aren't named, such as most elements' outer s, or in no orbital, as between the atoms.", "The remaining notes are on the crystal's structure and ground state.", "In a crystal of molecules, the gap in r²SCAN+rVV10 was typically 35 to 45% narrower than by G₀W₀ in our tests."], "structure": {"cell": {"a": 5.835, "b": 8.534, "c": 10.96, "alpha": 94.16, "beta": 97.11, "gamma": 94.29}, "sites": [["C", "2i", 0.0199, 0.0421, 0.1267], ["C", "2i", 0.0254, 0.0758, 0.2627], ["C", "2i", 0.1485, 0.8981, 0.9542], ["C", "2i", 0.1714, 0.9402, 0.0804], ["C", "2i", 0.2398, 0.6076, 0.1228], ["C", "2i", 0.2767, 0.4506, 0.1353], ["C", "2i", 0.2782, 0.6541, 0.4702], ["C", "2i", 0.3276, 0.4736, 0.7759], ["C", "2i", 0.379, 0.8937, 0.1603], ["C", "2i", 0.3642, 0.3164, 0.7868], ["C", "2i", 0.4186, 0.7253, 0.1629], ["C", "2i", 0.492, 0.4097, 0.1866], ["C", "2i", 0.4878, 0.7711, 0.5043], ["H", "2i", 0.0412, 0.7701, 0.6112], ["H", "2i", 0.0666, 0.8202, 0.4317], ["H", "2i", 0.07, 0.6393, 0.0861], ["H", "2i", 0.136, 0.3601, 0.1083], ["H", "2i", 0.1597, 0.5059, 0.7366], ["H", "2i", 0.2732, 0.598, 0.3768], ["H", "2i", 0.2681, 0.8221, 0.9173], ["H", "2i", 0.2763, 0.5608, 0.5333], ["H", "2i", 0.2279, 0.2241, 0.7547], ["H", "2i", 0.3537, 0.2886, 0.4982], ["H", "2i", 0.4899, 0.8624, 0.4395], ["H", "2i", 0.5175, 0.287, 0.1997], ["H", "2i", 0.489, 0.8283, 0.5968], ["O", "2i", 0.035, 0.7841, 0.7053], ["O", "2i", 0.0644, 0.727, 0.4783], ["O", "2i", 0.0794, 0.9777, 0.3346], ["O", "2i", 0.4847, 0.0021, 0.7836]], "relaxed_in": "r²SCAN+rVV10", "starting_structure": "a measured one from the Crystallography Open Database"}, "values": {"filled_shells": {"C 2p": {"electrons_per_atom": 2.7, "centre_eV": -4.33, "lower_mark_eV": -8.9, "upper_mark_eV": -0.7}, "H 1s": {"electrons_per_atom": 0.7, "centre_eV": -4.99, "lower_mark_eV": -9.6, "upper_mark_eV": -2.0}, "O 2p": {"electrons_per_atom": 4.6, "centre_eV": -3.44, "lower_mark_eV": -7.7, "upper_mark_eV": -0.5}}, "shares_within_0.3_eV_of_the_valence_band_top_percent": {"O 2p": 59, "C 2p": 37, "H 1s": 1, "the rest": 3}, "shares_within_0.3_eV_of_the_conduction_band_bottom_percent": {"C 2p": 74, "O 2p": 22, "the rest": 4}, "shares_of_the_highest_filled_state_percent": {"O 2p": 66, "C 2p": 30, "H 1s": 1, "the rest": 3}, "shares_of_the_lowest_empty_state_percent": {"C 2p": 73, "O 2p": 22, "H 1s": 1, "the rest": 4}}, "ground_state": {"method": "r²SCAN+rVV10", "program": "our DFT code", "energy_above_hull_meV_per_atom": 181, "magnetic_order": "none"}, "notes_on_the_results": {"notes": ["The remaining notes are on the crystal's structure and ground state.", "Its volume ends 9% smaller than in the measured structure from which it began. The calculation leaves out thermal and zero-point expansion."]}, "run_times": {"this_property": ["Our DFT code, r²SCAN+rVV10 single point with density of states (60 atoms, 45 k-points, 350-point k-mesh for the density of states): 2.6 min on 16 vCPUs (Intel Xeon)."]}}